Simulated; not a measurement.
{"formula": "La2YP3", "space_group": "I4/mmm", "property": "relaxed structure and formation energy", "method": {"name": "r²SCAN+rVV10", "program": "dft"}, "notes": ["A learned potential took the relaxation's first steps, and DFT finished it. No distortion of lower symmetry was looked for, except any that an order of spins or orbitals brings, so the crystal may be unstable against one.", "The hull is built from a list of measured and predicted phases of these elements, in the same method. Most of those were relaxed by a learned potential and then loosely by DFT, which in a few left the potential's cell as it was.", "In our tests the cohesive energies of 22 transition metals missed by 0.4 eV per atom on average, and a compound carries its elements' errors in proportion.", "A label such as P1 counts that element's sites, in the structure's order.", "Our list of phases has no other structure of this formula, so none was compared."], "caution": "Some of these results are doubtful; see the notes after them.", "structure": {"cell": {"a": 4.201, "c": 17.76}, "sites": [["La", "4e", 0, 0, 0.3351], ["Y", "2a", 0, 0, 0], ["P", "2b", 0, 0, 0.5], ["P", "4e", 0, 0, 0.1623]], "relaxed_in": "r²SCAN+rVV10", "before_relaxation": {"source": "a calculated one from the Alexandria database", "space_group": "I4/mmm", "cell": {"a": 4.202, "c": 17.762}, "sites": [["La", "4e", 0, 0, 0.3351], ["Y", "2a", 0, 0, 0], ["P", "2b", 0, 0, 0.5], ["P", "4e", 0, 0, 0.1625]]}}, "values": {"formation_energy_eV_per_atom": -1.805, "energy_above_hull_meV_per_atom": 36, "cohesive_energy_eV_per_atom": 5.71, "band_gap_eV": 0.0, "states_at_fermi_level_per_eV_per_atom": 0.04, "unenhanced_sommerfeld_coefficient_mJ_per_K2_per_mol_of_atoms": 0.09, "density_g_per_cm3": 4.87, "volume_Å3_per_atom": 26.12, "magnetic_order": "none", "dimensions_of_bonding": 3, "is_polar": false, "nearest_neighbours_Å": {"Y–P": 2.88, "La–P": 2.93}, "neighbours": {"La": "6 P (1 at 2.93, 4 at 2.97 and 1 at 3.07 Å) [LaP₆ octahedron]", "Y": "6 P (2 at 2.88 and 4 at 2.97 Å) [YP₆ octahedron]", "P1": "2 La at 2.93 Å and 4 Y at 2.97 Å", "P2": "1 Y at 2.88 Å and 5 La (4 at 2.97 and 1 at 3.07 Å)"}, "lowest_mixture_of_other_formulas": [{"formula": "LaP", "space_group": "Fm-3m", "share_of_atoms": 0.667, "formation_energy_eV_per_atom": -1.819, "structure_is_from": "the Materials Project"}, {"formula": "YP", "space_group": "Fm-3m", "share_of_atoms": 0.333, "formation_energy_eV_per_atom": -1.885, "structure_is_from": "the Materials Project"}], "energy_above_that_mixture_meV_per_atom": 36}, "notes_on_the_results": {"notes": ["The states at the Fermi level are averaged over about 0.1 eV. Its bands overlap so little that this average may be what gives it most of them, so they and the Sommerfeld coefficient are only rough.", "Through its 6 P, La shares edges with 8 La and 4 Y, and corners with 5 La (La–P–La 178 to 180°) and 1 Y. Through its 6 P, Y shares edges with 8 La and 4 Y, and corners with 2 La and 4 Y (Y–P–Y 180°).", "The formation energy is relative to double hcp La, hcp Y (ferromagnetic in r²SCAN+rVV10, unlike the real metal; the moments lower that metal by about 40 meV per Y atom) and black P (measured enthalpies usually start from red P or else from white P, which lies higher).", "No lower state came from starting with parallel spins.", "It has no gap, as the valence and conduction bands overlap, by at least 0.11 eV.", "Its bands, in r²SCAN+rVV10, touch or overlap only slightly, and that functional can close a real gap."], "on_the_method": {"known_error": "On compounds with a large volume per atom in our tests, it missed measured formation enthalpies by 0.06 eV per atom and volumes by 1.7% on average. Its competing phases and elements may have used any of our builds. Put on one zero, their energies agreed within 0.13 meV per atom in nine of ten, but about one magnetic run in fifty ended in another state."}}, "run_times": {"relaxation_and_ground_state": ["The learned potential PET-MAD, first guess at the structure, which DFT may not use (6 atoms): 12 s on 4 vCPUs (Intel Xeon).", "r²SCAN+rVV10 single point, 5 runs (6 atoms): from 6 s (64 k-points, spin-polarised) to 9 s (576 k-points) on 4 vCPUs (Intel Xeon), summing to 35 s.", "r²SCAN+rVV10 relaxation (6 atoms, 243 k-points, 4 steps): 9 s on 4 vCPUs (Intel Xeon).", "r²SCAN+rVV10 single point with band energies, 2 runs (6 atoms, 400 k-points): 6 s (bands at 157 k-points) and 9 s (bands at 387 k-points) on 16 vCPUs (AMD EPYC).", "r²SCAN+rVV10 single point with band energies (6 atoms, 400 k-points, bands at 10 k-points): 8 s on 4 vCPUs (Intel Xeon).", "Together these used 8.3 vCPU-minutes."]}}